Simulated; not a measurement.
{"formula": "Sr2MgBiSb", "space_group": "Cmc2_1", "property": "surface energy and band edges", "of": {"face": "(1 0 0)", "termination": "Sr2MgBiSb, with Sr2MgBiSb at 2.40 Å beneath it as cut"}, "method": {"name": "r²SCAN+rVV10 on a slab, with HSE06 for the band edges that are marked so", "program": "dft", "known_error": "In our tests on ten faces, ionisation energies were on average 0.4 eV off in HSE06 and 0.8 in r²SCAN, and up to 1.1 and 1.7 too low (MgO), and seven faces' affinities 0.3 and 0.4 eV off on average, and up to 0.9 and 1.2; the surface energy is untested."}, "notes": ["The band edges are the crystal's own, and leave out the face's states in the gap.", "The cut breaks 8.3 Sr–Bi (3.40 to 3.48 Å), 2.8 Mg–Sb (2.84 Å) and 2.8 Sr–Sb (3.35 Å) bonds per nm², besides 5.5 Sr–Mg (3.52 to 3.85 Å) contacts, for the two new faces together.", "The slab is bare and stoichiometric. A learned potential (PET-OMat) chose its cut and starting positions, from which r²SCAN+rVV10 relaxed it, with its middle held. A reconstruction may have been missed.", "The remaining notes are on the crystal's structure and ground state.", "Without spin–orbit coupling, the gap in r²SCAN+rVV10 of a compound of Pb, Bi or Po can be far wider than the real one, as it is in PbTe and Bi₂Te₃.", "With spin–orbit coupling a gap in r²SCAN+rVV10 is usually too narrow, so it needn't be nearer the real one than the gap without."], "values": {"surface_energy_J_per_m2": 0.88, "ionisation_energy_eV": 3.99, "electron_affinity_eV": 2.86, "ionisation_energy_hse06_eV": 4.05, "electron_affinity_hse06_eV": 2.75, "gap_at_face_eV": 0.87, "filled_surface_states_above_valence_top_eV": 0.13, "empty_surface_states_below_conduction_bottom_eV": 0.14, "tensile_surface_stress_averaged_over_directions_N_per_m": 0.1, "outer_atoms_move_out_from_slab_middle_A": {"Sr": {"least": -0.33, "greatest": -0.08}, "Sb": 0.16, "Mg": -0.02, "Bi": 0.05}}, "structure": {"cell": {"a": 4.802, "b": 17.878, "c": 8.069}, "sites": [["Sr", "4a", 0, 0.0297, 0], ["Sr", "4a", 0, 0.2056, 0.3367], ["Mg", "4a", 0, 0.4046, 0.1571], ["Bi", "4a", 0, 0.4336, 0.7879], ["Sb", "4a", 0, 0.1708, 0.7431]], "relaxed_in": "r²SCAN+rVV10", "starting_structure": "a calculated one from the Open Quantum Materials Database", "slab": {"atoms": 80, "thickness_A": 19.2, "surface_cell": {"a": 8.07, "b": 17.88, "gamma": 90.0}}}, "ground_state": {"method": "r²SCAN+rVV10", "program": "dft", "energy_above_hull_meV_per_atom": 1, "magnetic_order": "none"}, "notes_on_the_results": {"notes": ["The values leave out spin–orbit coupling, which takes the crystal's gap from 1.14 to 0.75 eV, and can move both band edges."]}, "run_times": {"this_property": ["The learned potential PET-OMat, first guess at the structure, which DFT may not use (10 atoms): 8 s on 4 vCPUs (Intel Xeon).", "The learned potential PET-OMat, screening and relaxations of candidate slabs, 3 runs (at most 128 atoms): from 27 s (1 face) to 3.0 min (13 faces) on 16 vCPUs, summing to 4.2 min.", "r²SCAN+rVV10 relaxation in a fixed cell, 6 runs (cell with vacuum): from 12 s (20 atoms, 8 k-points, 4 steps) to 2.6 min (80 atoms, 6 k-points, 5 steps) on 16 vCPUs (Intel Xeon), summing to 5.3 min.", "r²SCAN+rVV10 single point, 8 runs: from 14 s (30 atoms, 4 k-points, cell with vacuum) to 2.5 min (80 atoms, 8 k-points, cell with vacuum) on 16 vCPUs (Intel Xeon), summing to 5.7 min.", "r²SCAN+rVV10 single point, 4 runs: from 16 s (10 atoms, 45 k-points) to 38 s (20 atoms, 15 k-points, cell with vacuum) on 4 vCPUs (Intel Xeon), summing to 97 s.", "r²SCAN+rVV10 single point with band energies, 3 runs (cell with vacuum): from 82 s (30 atoms, 15 k-points, bands at 22 k-points) to 4.3 min (80 atoms, 8 k-points, bands at 14 k-points) on 16 vCPUs (Intel Xeon), summing to 7.4 min.", "r²SCAN+rVV10 single point with band energies, 2 runs (10 atoms, bands at 1 k-point): 12 s (36 k-points) and 14 s (48 k-points) on 4 vCPUs (Intel Xeon).", "HSE06 single point with band energies (10 atoms, 48 k-points, bands at 2 k-points): 48 s on 16 vCPUs (AMD EPYC).", "HSE06 single point, 3 runs (cell with vacuum): from 69 s (20 atoms, 6 k-points) to 2.0 min (50 atoms, 2 k-points) on 16 vCPUs (Intel Xeon), summing to 4.5 min.", "Together these used 7.6 vCPU-hours.", "These runs were for 3 cuts of its faces together."]}}